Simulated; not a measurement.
{"formula": "Tb2MnGa6", "space_group": "Fm-3m", "property": "plasma frequency and Fermi velocity", "method": {"name": "r²SCAN", "program": "Our DFT code and BoltzTraP2 26.3.1", "known_error": "In our tests on 28 metals, its plasma frequencies missed the measured ones by 13% in the median and were mostly too high, most of all in the magnets Fe and FeSn, at 1.7 and 2.6 times the measured."}, "notes": ["BoltzTraP2 interpolated the bands from 120 irreducible k-points. The sums over the Fermi surface are at 300 K, without spin–orbit coupling. The plasma frequency is Drude's, unscreened. All electrons are taken to have one mean free path λ, which isn't calculated. Correlations that make electrons heavier are left out.", "These are the figures of the magnetic order that is given, and can change much with that order.", "The remaining notes are on the crystal's structure and ground state.", "Tb is calculated as trivalent, with its 4f electrons held in the core, so their moment and levels are left out. Its PAW file is pslibrary's, regenerated with an added f projector that was set by agreement with VASP.", "r²SCAN can give a metal moments that are too large, or that the real one lacks, and can choose the wrong order."], "structure": {"cell": {"a": 8.72}, "sites": [["Tb", "8c", 0.25, 0.25, 0.25], ["Mn", "4a", 0, 0, 0], ["Ga", "24e", 0.2833, 0, 0]], "relaxed_in": "r²SCAN", "starting_structure": "a calculated one from the Materials Project"}, "values": {"plasma_frequency_eV": 4.41, "rms_fermi_velocity_1e5_m_per_s": 7.51, "resistivity_times_mean_free_path_1e-16_ohm_m2": 20.2, "spin_polarisation_of_current_percent": -18}, "ground_state": {"method": "r²SCAN", "program": "our DFT code", "energy_above_hull_meV_per_atom": 0, "magnetic_order_without_4f_moments": "ferromagnetic"}, "notes_on_the_results": {"notes": ["The mean plasma frequency is 2.83 eV for the majority spin and 3.39 eV for the minority spin, which add in squares. In these sums the two spins have 0.12 and 0.12 states per eV and atom, with root-mean-square velocities of 6.82 and 8.15 × 10⁵ m/s. With one relaxation time, the current's spin polarisation is 18%, in favour of the minority spin."]}, "run_times": {"this_property": ["Our DFT code, r²SCAN single point with band energies (9 atoms, 8×8×8 k-mesh, bands at 22 k-points, spin-polarised): 16 s on 4 vCPUs (AMD EPYC).", "Our DFT code, r²SCAN single point with band energies, 4 runs (9 atoms, 8×8×8 k-mesh, spin-polarised): from 8 s (bands at 56 k-points) to 19 s (bands at 320 k-points) on 16 vCPUs (AMD EPYC), summing to 55 s.", "BoltzTraP2, band interpolation and Boltzmann transport, 3 runs (9 atoms, 6 bands): from 14 s (22 irreducible k-points) to 18 s (56 irreducible k-points) on 4 vCPUs (AMD EPYC), summing to 46 s.", "Together these used 19 vCPU-minutes."]}}